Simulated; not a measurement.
{"formula": "Ba3Fe2ZrO8", "space_group": "P-3m1", "property": "altermagnetism and spin splitting", "method": {"name": "r²SCAN+U (U = 2.5 eV on Fe)", "program": "dft", "known_error": "Its classing of a given order agreed with a second analysis for all 137 antiferromagnets in our tests, so it is as sure as the calculated order and structure."}, "notes": ["The remaining notes are on the crystal's structure and ground state.", "In our tests on oxides, the gap in r²SCAN with a U missed measured ones by 0.5 eV on average, and was about as often too wide as too narrow.", "r²SCAN+U can choose the wrong magnetic order, or give one to a crystal that really has none."], "values": {"is_altermagnet": false, "largest_spin_moment_within_a_sphere_μB": 3.63}, "structure": {"cell": {"a": 5.882, "c": 7.485}, "sites": [["Ba", "1a", 0, 0, 0], ["Ba", "2d", "1/3", "2/3", 0.341], ["Fe", "2d", "1/3", "2/3", 0.7795], ["Zr", "1b", 0, 0, 0.5], ["O", "2d", "1/3", "2/3", 0.0184], ["O", "6i", 0.1642, 0.8358, 0.6689]], "relaxed_in": "r²SCAN+U (U = 2.5 eV on Fe)", "starting_structure": "a calculated one from the Alexandria database"}, "ground_state": {"method": "r²SCAN+U", "program": "dft", "energy_above_hull_meV_per_atom": 62, "magnetic_order": "antiferromagnetic"}, "notes_on_the_results": {"notes": ["In the calculated order, spins are opposed in all of the Fe–Fe pairs at 4.74 Å and in all at 5.39 Å. The real crystal's pattern can be another.", "It isn't an altermagnet, since an inversion takes one spin's atoms to the other's, which makes the two spins' bands the same at every k-point. None of the orders that were searched is one."]}}